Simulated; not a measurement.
{"formula": "U2RuPt3Si4", "space_group": "P-4m2", "property": "relaxed structure and formation energy", "method": {"name": "r²SCAN", "program": "dft", "known_error": "On compounds of Pa to Cm in our tests, with or without rVV10, it missed over 50 measured formation enthalpies by 0.07 to 0.08 eV per atom and 147 volumes by 2.2% on average. Its competing phases and elements may have used any of our builds. Put on one zero, their energies agreed within 0.13 meV per atom in nine of ten, but about one magnetic run in fifty ended in another state."}, "notes": ["A learned potential took the relaxation's first steps, and DFT finished it. No distortion of lower symmetry was looked for, except any that an order of spins or orbitals brings, so the crystal may be unstable against one.", "The values with spin–orbit coupling rest on a further run, with no atom moved and the spins started along c. All the others leave it out. With Pa to Cm we haven't tested the coupling's effect on the formation energy against measurement, and it can differ much between functionals and between programs.", "The hull is built from a list of measured and predicted phases of these elements, in the same method. Most of those were relaxed by a learned potential and then loosely by DFT, which in a few left the potential's cell as it was.", "In our tests the cohesive energies of 22 transition metals missed by 0.4 eV per atom on average, and a compound carries its elements' errors in proportion.", "In our tests the cohesive energies of Th to Cm missed by up to 1 eV per atom.", "The states at the Fermi level are averaged over about 0.1 eV.", "A label such as Pt1 counts that element's sites, in the structure's order.", "Our list of phases has no other structure of this formula, so none was compared.", "A partly filled 5f shell has several states in r²SCAN, and a calculation can end in one that is up to 0.1 eV per atom above the lowest, with another gap and another ranking of the magnetic orders. In our tests, r²SCAN's volumes for metals with moments on uranium ran from 4% too small to 7% too large.", "The moments on uranium are the spins alone, without the orbital moment, which opposes the spin and is usually as large or larger. The real moments on uranium, and their order, may be quite different, and in many such metals they vanish.", "Uranium has no stable isotope, so this crystal is radioactive.", "DFT can miss strong correlation in the 5f bands of uranium, so the real states at the Fermi level may be quite different.", "r²SCAN can give a metal moments that are too large, or that the real one lacks, and can choose the wrong order."], "structure": {"cell": {"a": 4.181, "c": 9.815}, "sites": [["U", "2g", 0, 0.5, 0.2508], ["Ru", "1a", 0, 0, 0], ["Pt", "1b", 0.5, 0.5, 0], ["Pt", "2g", 0, 0.5, 0.6227], ["Si", "1c", 0.5, 0.5, 0.5], ["Si", "1d", 0, 0, 0.5], ["Si", "2g", 0, 0.5, 0.8676]], "relaxed_in": "r²SCAN", "before_relaxation": {"source": "a calculated one from the Alexandria database", "space_group": "P-4m2", "cell": {"a": 4.149, "c": 9.923}, "sites": [["U", "2g", 0, 0.5, 0.2493], ["Ru", "1a", 0, 0, 0], ["Pt", "1b", 0.5, 0.5, 0], ["Pt", "2g", 0, 0.5, 0.625], ["Si", "1c", 0.5, 0.5, 0.5], ["Si", "1d", 0, 0, 0.5], ["Si", "2g", 0, 0.5, 0.8668]]}}, "values": {"formation_energy_eV_per_atom": -0.955, "energy_above_hull_meV_per_atom": 0, "cohesive_energy_eV_per_atom": 6.25, "band_gap_eV": 0.0, "states_at_fermi_level_per_eV_per_atom": 0.32, "unenhanced_sommerfeld_coefficient_mJ_per_K2_per_mol_of_atoms": 0.74, "density_g_per_cm3": 12.34, "volume_Å3_per_atom": 17.16, "magnetic_order": "antiferromagnetic", "kind_of_order_is_decided_in_this_method": true, "net_moment_μB_per_formula_unit": 0.0, "formation_energy_with_spin_orbit_eV_per_atom": -0.952, "band_gap_with_spin_orbit_eV": 0.0, "states_at_fermi_level_with_spin_orbit_per_eV_per_atom": 0.37, "dimensions_of_bonding": 3, "is_polar": false, "nearest_neighbours_Å": {"Pt–Si": 2.4, "Ru–Si": 2.46, "U–Si": 3.18}, "neighbours": {"U": "8 Si (4 at 3.18 and 4 at 3.22 Å), 6 Pt (4 at 3.21 and 2 at 3.23 Å) and 2 Ru at 3.23 Å [1 more Si at 3.76 Å]", "Ru": "4 Si at 2.46 Å, 4 Pt at 2.96 Å and 4 U at 3.23 Å", "Pt1": "4 Si at 2.46 Å, 4 Ru at 2.96 Å and 4 U at 3.23 Å", "Pt2": "5 Si (1 at 2.40 and 4 at 2.41 Å) and 4 U at 3.21 Å", "Si1 and Si2": "4 Pt at 2.41 Å, 4 Si at 2.96 Å and 4 U at 3.22 Å", "Si3": "3 Pt (1 at 2.40 and 2 at 2.46 Å), 2 Ru at 2.46 Å and 4 U at 3.18 Å [1 more U at 3.76 Å]"}, "shortest_distances_of_other_pairs_Å": {"Pt–Pt": 3.81}, "lowest_mixture_of_other_formulas": [{"formula": "UPt2Si2", "space_group": "P2_1/c", "share_of_atoms": 0.75, "formation_energy_eV_per_atom": -0.977, "structure_is_by_analogy": true}, {"formula": "URu2Si2", "space_group": "I4/mmm", "share_of_atoms": 0.25, "formation_energy_eV_per_atom": -0.828, "structure_is_from": "the Materials Project"}], "energy_above_that_mixture_meV_per_atom": -15}, "notes_on_the_results": {"notes": ["The formation energy is relative to α-U, hcp Ru, fcc Pt and diamond Si.", "The UPt₂Si₂ in the mixture lies 3 meV per atom below a measured form, which is in space group P4/nmm (COD 1539520).", "The relaxed crystal is itself among the listed phases, one from Alexandria."]}, "run_times": {"relaxation_and_ground_state": ["The learned potential PET-OMat, first guess at the structure, which DFT may not use (10 atoms): 13 s on 4 vCPUs (AMD EPYC).", "r²SCAN single point, 3 runs (10 atoms): from 18 s (196 k-points, light settings) to 81 s (196 k-points, spin-polarised, light settings) on 4 vCPUs (Intel Xeon), summing to 2.3 min.", "r²SCAN single point (40 atoms, 54 k-points, spin-polarised, light settings): 1.7 min on 16 vCPUs (Intel Xeon).", "r²SCAN relaxation (10 atoms, 256 k-points, spin-polarised, 7 steps): 2.6 min on 16 vCPUs (Intel Xeon).", "r²SCAN single point, 4 runs (spin-polarised, light settings): from 1.8 min (10 atoms, 196 k-points) to 5.6 min (20 atoms, 98 k-points) on 4 vCPUs (Intel Xeon), summing to 15 min.", "r²SCAN single point, 5 runs (spin-polarised): from 25 s (20 atoms, 108 k-points, light settings) to 6.8 min (20 atoms, 294 k-points) on 16 vCPUs, summing to 15 min.", "r²SCAN single point with band energies (20 atoms, 294 k-points, bands at 143 k-points, spin-polarised): 6.6 min on 16 vCPUs (Intel Xeon).", "r²SCAN single point with density of states (20 atoms, 75 k-points, 600-point k-mesh for the density of states, spin-polarised): 4.0 min on 16 vCPUs (Intel Xeon).", "r²SCAN+SOC single point with density of states (20 atoms, 75 k-points, 600-point k-mesh for the density of states): 3.6 min on 16 vCPUs (Intel Xeon).", "Together these used 10 vCPU-hours."]}}